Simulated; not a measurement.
{"formula": "Zr2Ir3Si", "space_group": "R-3m", "property": "Bader charges", "method": {"name": "r²SCAN, with Bader's analysis of the density", "program": "our DFT code", "known_error": "In our tests on over 100 crystals, our DFT code's and VASP's mean charges of an element differed by 0.01 e in the median, and by about 0.3 e at most, in perchlorates, where our DFT code's match a calculation with all the electrons."}, "notes": ["A Bader charge is not an oxidation state: in a salt it's usually smaller, and in an alloy it also counts how the atoms share the space.", "Our own script averages the atoms' charges, and gives any maximum of the density on a bond between two like atoms of a non-metal or metalloid to those atoms.", "Electrons between the atoms, as in an electride, count as an atom's unless the density has a maximum there.", "The values leave out spin–orbit coupling."], "structure": {"cell": {"a": 5.355, "c": 11.71}, "sites": [["Zr", "6c", 0, 0, 0.3737], ["Ir", "9d", 0.5, 0, 0.5], ["Si", "3a", 0, 0, 0]], "relaxed_in": "r²SCAN", "starting_structure": "a calculated one from the Alexandria database"}, "values": {"mean_charges_e": {"Zr": 1.7, "Ir": -1.39, "Si": 0.76}, "mean_basin_volumes_Å3": {"Zr": 13.2, "Ir": 19.9, "Si": 10.9}}, "ground_state": {"method": "r²SCAN", "program": "our DFT code", "energy_above_hull_meV_per_atom": 46, "magnetic_order": "none"}, "run_times": {"this_property": ["Our DFT code, r²SCAN single point with Bader charges (6 atoms, 10×10×10 k-mesh): 17 s on 4 vCPUs (AMD EPYC)."]}}